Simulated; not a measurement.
{"formula": "InNp2F8", "space_group": "C2/m", "property": "Bader charges", "method": {"name": "r²SCAN+U (U = 1 eV on Np), with Bader's analysis of the density", "program": "our DFT code", "known_error": "In our tests on over 100 crystals, our DFT code's and VASP's mean charges of an element differed by 0.01 e in the median, and by about 0.3 e at most, in perchlorates, where our DFT code's match a calculation with all the electrons."}, "notes": ["Sites are numbered by element in the order of the structure's list, and are given only where an element's atoms differ by 0.05 e or more.", "A range is over the atoms of one site, which the magnetic order or its distortion makes unlike.", "A Bader charge is not an oxidation state: in a salt it's usually smaller, and in an alloy it also counts how the atoms share the space.", "Our own script averages the atoms' charges, and gives any maximum of the density on a bond between two like atoms of a non-metal or metalloid to those atoms.", "The values leave out spin–orbit coupling.", "The remaining notes are on the crystal's structure and ground state.", "The ground state's moments on neptunium are the spins alone, without the orbital moments that spin–orbit coupling brings. The real moments on neptunium, and their order, may be quite different, or they may vanish.", "r²SCAN+U can choose the wrong magnetic order, or give one to a crystal that really has none."], "caution": "The crystal's structure or ground state is in some doubt; see the notes after the results.", "structure": {"cell": {"a": 7.228, "b": 11.017, "c": 4.463, "beta": 99.73}, "sites": [["In", "2a", 0, 0, 0], ["Np", "4h", 0, 0.3224, 0.5], ["F", "4g", 0, 0.2663, 0], ["F", "4i", 0.3963, 0, 0.2362], ["F", "8j", 0.191, 0.1474, 0.5753]], "relaxed_in": "r²SCAN+U (U = 1 eV on Np)", "starting_structure": "a calculated one from the Alexandria database"}, "values": {"mean_charges_e": {"In": 0.97, "Np": 2.65, "F": -0.78}, "charges_of_unlike_sites_e": {"Np": {"from": 2.61, "to": 2.69}}, "mean_basin_volumes_Å3": {"In": 26.8, "Np": 16.6, "F": 14.4}}, "ground_state": {"method": "r²SCAN+U", "program": "our DFT code", "energy_above_hull_meV_per_atom": 117, "magnetic_order": "antiferromagnetic"}, "notes_on_the_results": {"notes": ["The remaining notes are on the crystal's structure and ground state.", "An order of the f orbitals strains the crystal by up to 0.3% and shifts atoms by up to 0.07 Å, which is averaged out in the structure that is given.", "The ground state's band edges weren't searched for again with spin–orbit coupling, so its gap with that may be too wide."]}, "run_times": {"this_property": ["Our DFT code, r²SCAN+U single point with Bader charges (44 atoms, 192 k-points, spin-polarised): 5.1 min on 32 vCPUs (AMD EPYC)."]}}